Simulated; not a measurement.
{"formula": "Bi2CoAlO6", "space_group": "R3", "property": "orbital make-up of the electronic states", "method": {"name": "r²SCAN+U (U = 2.3 eV on Co), with Löwdin's projections of the states", "program": "our DFT code", "known_error": "In our tests on eleven compounds of Cr to Ni, VASP's U, which acts on other orbitals than our DFT code's, gave the d states 1 to 9 points more of the valence edge, in one made the lowest empty state another band's, and moved the d states' centre up by up to 0.4 eV and the anion's p down by up to 0.6 in the five where those were compared, while another choice of orbitals often changes a share by 10 to 60% of itself."}, "notes": ["Our DFT code projects the states on free atoms' orbitals, made orthogonal by Löwdin's method, and our own script averages over energy, so counts and shares are approximate.", "A shell's centre is the mean energy of the middle 80% of its filled states, over all its element's atoms, and its marks are the means around their 10% and 90% points. Its count includes its share of the bonds, so a formally empty shell has one too.", "What a shell has below the lowest energy that is counted, as in the 2s bands of N, O and F, is left out, so its count can be short.", "Energies are from the valence-band top, and states are counted down to −12 eV, or −17 for Bi 6s. A shell may have gaps between its marks, so its centre is a mean and needn't be a level. Weight in a distant band can pull a mark far out, and the centre too.", "The U lowers the filled states of the shell that it acts on and raises the empty ones, so these figures depend on its size.", "The shares of the highest filled and the lowest empty state are means over any states that are degenerate with them. Those within 0.3 eV can differ, since a flatter band nearby can outweigh that state.", "The rest of the states lies in shells that aren't named, such as most elements' outer s, or in no orbital, as between the atoms. Most metals' empty p shells aren't projected on, so their neighbours' counts and shares take in part of that weight.", "These states are calculated without spin–orbit coupling, which would split Bi 6p.", "The remaining notes are on the crystal's structure and ground state.", "In a compound of low-spin Fe, Co or Ni without moments, the gap in r²SCAN+U can be too wide as well as too narrow."], "values": {"filled_shells": {"Bi 6s": {"electrons_per_atom": 1.8, "centre_eV": -8.34, "lower_mark_eV": -10.0, "upper_mark_eV": -1.1}, "Bi 6p": {"electrons_per_atom": 1.3, "centre_eV": -3.87, "lower_mark_eV": -5.8, "upper_mark_eV": -1.3}, "Al 3p": {"electrons_per_atom": 0.6, "centre_eV": -4.96, "lower_mark_eV": -8.3, "upper_mark_eV": -2.4}, "Co 3d": {"electrons_per_atom": 7.1, "centre_eV": -2.58, "lower_mark_eV": -5.1, "upper_mark_eV": -0.7}, "O 2p": {"electrons_per_atom": 5.1, "centre_eV": -3.06, "lower_mark_eV": -6.0, "upper_mark_eV": -0.8}}, "shares_within_0.3_eV_of_the_valence_band_top_percent": {"O 2p": 66, "Co 3d": 18, "Bi 6s": 11, "Bi 6p": 3, "the rest": 2}, "shares_within_0.3_eV_of_the_conduction_band_bottom_percent": {"Co 3d": 69, "O 2p": 17, "Bi 6p": 2, "Al 3p": 1, "the rest": 11}, "shares_of_the_highest_filled_state_percent": {"O 2p": 69, "Co 3d": 14, "Bi 6s": 10, "Bi 6p": 5, "the rest": 2}, "shares_of_the_lowest_empty_state_percent": {"Co 3d": 70, "O 2p": 11, "Bi 6p": 5, "the rest": 15}}, "structure": {"cell": {"a": 5.378, "c": 13.248}, "sites": [["Bi", "3a", 0, 0, 0], ["Bi", "3a", 0, 0, 0.4981], ["Al", "3a", 0, 0, 0.2277], ["Co", "3a", 0, 0, 0.723], ["O", "9b", 0.1233, 0.3438, 0.2986], ["O", "9b", 0.1236, 0.7761, 0.7988]], "relaxed_in": "r²SCAN+U (U = 2.3 eV on Co)", "starting_structure": "a guess, made by putting other elements into a known structure and scaling its cell"}, "ground_state": {"method": "r²SCAN+U", "program": "our DFT code", "energy_above_hull_meV_per_atom": 89, "magnetic_order": "none"}, "run_times": {"this_property": ["Our DFT code, r²SCAN+U single point with density of states (10 atoms, 6×6×6 k-mesh, 13×13×13 k-mesh for the density of states): 31 s on 16 vCPUs (AMD EPYC)."]}}